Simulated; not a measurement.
{"formula": "FrFeCl3", "space_group": "C2/c", "property": "magnetic ground state among collinear orders", "method": {"name": "r²SCAN+U+rVV10 (U = 2.5 eV on Fe)", "program": "dft", "known_error": "On oxides and halides with a U in our tests, it told rightly whether a magnet has a net moment or is an antiferromagnet in 158 of 184, missed measured ordered moments by 0.3 μB on average, and gave an order to 10 of 11 that really have none."}, "notes": ["The moments are spins alone, and a site's is that within a sphere whose radius is about 0.4 of its atom's shortest bond.", "A label such as Cl2 counts that element's sites, in the structure's order.", "The values with spin–orbit coupling rest on a further run, with no atom moved and the spins started along c. All the others leave it out.", "Nearly all the compounds of Fr from which the hull is built are copies of like elements' compounds, so a missing competing phase is likelier than usual.", "In our tests on five chlorides and bromides, the gap in r²SCAN with a U was up to 1.5 eV too narrow.", "With a U, an order of the d orbitals can distort a crystal far more than it really does."], "caution": "Some of these results are doubtful; see the notes after them.", "structure": {"cell": {"a": 7.277, "b": 12.679, "c": 6.028, "beta": 90.97}, "sites": [["Fr", "4e", 0, 0.3328, 0.25], ["Fe", "4a", 0, 0, 0], ["Cl", "4e", 0, 0.8427, 0.25], ["Cl", "8f", 0.2355, 0.0783, 0.2448]], "relaxed_in": "r²SCAN+U+rVV10 (U = 2.5 eV on Fe)", "starting_structure": "a guess, made by putting other elements into another crystal's structure, with its cell estimated from like compounds, by learned potentials and a fit to DFT's volumes"}, "values": {"magnetic_order": "antiferromagnetic", "kind_of_order_is_decided_in_this_method": true, "net_moment_μB_per_formula_unit": 0.0, "site_moments_μB": {"Fe": [3.6, -3.6], "Cl2": [0.06, -0.06, 0.0], "Cl1": [0.06, -0.06, 0.0]}, "with_spin_orbit": {"sizes_of_spin_moments_μB": {"Fe": 3.6}}, "without_it_on_the_same_k_points": {"sizes_of_spin_moments_μB": {"Fe": 3.6}}, "list_of_orders": [{"order": "the ground state's order (spins opposed in half of the Fe–Fe pairs at 3.01 Å, all at 7.28 Å and half at 7.31 Å)", "energy_meV_per_magnetic_atom": -0.5}, {"order": "spins opposed in half of the Fe–Fe pairs at 3.01 Å, none at 7.28 Å and all at 7.31 Å", "energy_meV_per_magnetic_atom": -0.4}, {"order": "spins opposed in none of the Fe–Fe pairs at 3.01 Å, all at 7.28 Å and half at 7.31 Å", "energy_meV_per_magnetic_atom": -0.4}, {"order": "spins opposed in none of the Fe–Fe pairs at 3.01 Å, none at 7.28 Å and all at 7.31 Å", "energy_meV_per_magnetic_atom": -0.3}, {"order": "parallel spins", "energy_meV_per_magnetic_atom": 0}, {"order": "spins opposed in all of the Fe–Fe pairs at 3.01 Å, none at 7.28 Å and all at 7.31 Å", "energy_meV_per_magnetic_atom": 0.2}]}, "ground_state": {"method": "r²SCAN+U+rVV10", "program": "dft", "energy_above_hull_meV_per_atom": 0}, "notes_on_the_results": {"notes": ["By their coarse meshes of k-points, the list's energies can be several meV off.", "The lowest orders that were compared lie within 1 meV per magnetic atom of each other, so in this method the crystal would order only below about 10 K, if at all, unless other pairs of spins couple more strongly.", "The crystal's relaxation began in space group P6_3/mmc with 10 atoms in the primitive cell, and didn't keep that symmetry.", "Spins are parallel out to 3.01 Å, and opposed in all of the Fe–Fe pairs at 3.02 Å. The spins form (1 1 −1) layers 2.2 Å apart, two up and two down. In the usual hexagonal axes of the undistorted crystal, they are (101) layers.", "This is the lowest state found from ten collinear starts. The list's distances and energies, per Fe, are from rougher runs with fewer k-points, on the structure relaxed from parallel spins. With the two compared states relaxed and with the full k-points, this state lies 0.6 meV per Fe below parallel spins. The list leaves out further states, from +0.3 up.", "The electrons with a U may settle in several states, and this is the lowest that a search found in this cell. The orbitals with a U have less symmetry than the starting structure, and the atoms were free to follow. A run that starts from free atoms' orbitals, with high parallel spins, ends instead in another insulating state. Before DFT's relaxation, which may have begun from a structure that a learned potential had relaxed, that lies 5 meV per atom above the lowest state that a search of the orbitals finds."]}}